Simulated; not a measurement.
{"formula": "TiSnO3", "space_group": "R-3", "property": "point defect", "of": {"defect": "Nb on Ti's site"}, "method": {"name": "HSE06 supercell at one k-point, with the atoms held where r²SCAN+rVV10 left them after a search in PBEsol, and corrected for its size, with a higher spin's energy counted from its closed shell's by a second code", "program": "VASP 6.6.1, with our DFT code for the band gap and the permittivities, our DFT code for the energy of a higher spin against its closed shell, and pydefect 0.10.1 for the correction", "known_error": "Twenty donors' levels were 0.13 eV from measured ones on average, but the eight deeper than 0.1 eV were 0.3 off and the worst 1.2. None of those checks against measurement had a state whose energy was counted from its closed shell's by a second code, as one is here."}, "notes": ["Charges from +1 to −1 were calculated, in a supercell of 60 atoms whose images lie 10.1 Å apart. There, at one mean-value k-point, away from Γ, VASP relaxed ten defect structures with PBEsol, and then, with r²SCAN+rVV10, the best at each charge that the defect held. A relaxation stops, often at its first step in the second functional, once it is predicted to gain under 4 meV more in the first or 8 meV in the second, and that gain is counted. One that runs out of steps may have up to 50 meV left. The size correction (after Kumagai and Oba) uses a static permittivity of 10 to 30 by axis.", "Where Nb has a partly filled d or f shell, its levels are less sure, since its structures and spins come from semilocal functionals, and a hybrid too can misplace such a shell.", "The remaining notes are on the crystal's structure and ground state.", "The gap in r²SCAN+rVV10 is typically 20 to 30% too narrow, by our tests."], "values": {"host_band_gap_eV": 1.89, "stable_charges": [1, 0, -1], "transition_levels": [{"charges": "+1/0", "above_valence_band_eV": 1.18, "below_conduction_band_eV": 0.71}, {"charges": "0/-1", "above_valence_band_eV": 1.48, "below_conduction_band_eV": 0.41}]}, "structure": {"cell": {"a": 5.061, "c": 20.541}, "sites": [["Ti", "6c", 0, 0, 0.1701], ["Sn", "6c", 0, 0, 0.393], ["O", "18f", 0.0012, 0.3554, 0.5519]], "relaxed_in": "r²SCAN+rVV10", "starting_structure": "a calculated one from the Materials Project"}, "ground_state": {"method": "r²SCAN+rVV10", "program": "our DFT code", "energy_above_hull_meV_per_atom": 27, "magnetic_order": "none"}, "notes_on_the_results": {"notes": ["VASP then ran HSE06 on three of the defect's structures and on the perfect cell, with the atoms held. Those are the states that were stable in r²SCAN or might become so, with any other spin that lay lowest in PBEsol but that neither of the two could hold, and the hybrid hasn't tested any other charge. The valence-band top is the perfect cell's highest level, moved by r²SCAN's step from its k-point to the true top, and the gap of 1.9 eV is HSE06's by our DFT code. These values leave out spin–orbit coupling, which hardly changes the ground state's gap.", "As the Fermi level rises through the gap, the defect's charge goes from +1 to 0, then −1. (+1/0) lies 1.18 eV above the valence-band top and 0.71 eV below the conduction-band bottom. (0/−1) lies 1.48 eV above the valence-band top and 0.41 eV below the conduction-band bottom.", "Counting from the valence-band top, the study from r²SCAN+rVV10's energies, in the same gap, has (+1/0) at 1.08 eV; (0/−1) at 1.35 eV. That study's figures are by VASP.", "At a charge of +1, it has 6 O at 1.99 to 2.02 Å, where Ti had 6 O at 1.92 to 1.99 Å. At a charge of 0, with one unpaired electron and 86% of the atoms' spin on one Ti and one Nb, it has 6 O at 2.00 to 2.08 Å, where Ti had 6 O at 1.92 to 1.99 Å. At a charge of −1, with two unpaired electrons and 76% of the atoms' spin on one Nb and two Ti, it has 6 O at 2.01 to 2.08 Å, where Ti had 6 O at 1.92 to 1.99 Å.", "Where a closed shell's last filled and first empty orbitals lay close in energy and were at least partly localised, our DFT code relaxed it in r²SCAN+rVV10 both without spin and as a triplet. For the charge of −1, where they lay 0.48 eV apart, the triplet was then relaxed in VASP too, and there it lies no higher or lower than the closed shell. So the spin at −1 is unsure in r²SCAN+rVV10. Our DFT code then ran HSE06 on both spins, each held at its own structure in r²SCAN+rVV10. The higher spin's energy is VASP's for the closed shell plus our DFT code's difference, and its atoms' spins are our DFT code's, by Hirshfeld's partition. In HSE06 the triplet at −1 is 0.03 eV lower than the closed shell, and takes its place. That is too near for HSE06 to settle the spin. No state with opposed spins and no net moment was sought.", "Each charge's spin was chosen at a k-point that splits degenerate levels, and in PBEsol unless another came close there or a triplet was run as above, so a higher one may be the true one. Only the nearest neighbours are listed, so longer bonds may be left out."]}, "run_times": {"this_property": ["Our DFT code, r²SCAN single point, 2 runs (10 atoms): 6 s (81 k-points) and 10 s (256 k-points) on 4 vCPUs (AMD EPYC).", "Our DFT code, r²SCAN single point with band energies, 3 runs (10 atoms, 81 k-points): from 8 s (bands at 33 k-points) to 10 s (bands at 69 k-points) on 4 vCPUs (AMD EPYC), summing to 26 s.", "Our DFT code, HSE06 single point with band energies (10 atoms, 108 k-points, bands at 2 k-points): 52 s on 16 vCPUs (Intel Xeon).", "Our DFT code, r²SCAN single point with band energies (10 atoms, 196 k-points, bands at 4 k-points): 5 s on 4 vCPUs (AMD EPYC 9R45).", "Our DFT code, r²SCAN DFPT Γ-point phonons, permittivity and Born charges with their ground state (10 atoms, 108 k-points, further k-points of its own for the field's response): 67 s on 4 vCPUs (Intel Xeon 6975P-C).", "pydefect, finite-size charge corrections, 15 runs: 2 to 4 s each on 4 vCPUs, summing to 36 s.", "Our DFT code, r²SCAN+rVV10 relaxation of a supercell's atoms, to compare its spins, 2 runs (60 atoms, 1 k-point): 2.6 min (3 steps) and 8.2 min (spin-polarised, 10 steps) on 4 vCPUs (Intel Xeon).", "Our DFT code, HSE06 single point of a supercell, to compare its spins, 2 runs (60 atoms, 1 k-point): 98 s and 3.8 min (spin-polarised) on 4 vCPUs (Intel Xeon).", "Its runs, timed or not, include those on the perfect crystal, and the semilocal search for the defect's structures."]}}